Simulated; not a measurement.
{"formula": "SrGe3Se4", "space_group": "Pm", "property": "band gap", "method": {"name": "HSE06, without phonons or spin–orbit coupling, but for the values that name the coupling", "program": "dft"}, "notes": ["Coordinates of k are in the reciprocal axes of the conventional cell."], "values": {"band_gap_eV": 0.89, "gap_type": "direct", "valence_top_at": "zone-boundary point k = (0.5, 0, 0)", "conduction_bottom_at": "zone-boundary point k = (0.5, 0, 0)", "least_direct_gap_eV": 0.89, "band_gap_with_spin_orbit_eV": 0.86}, "structure": {"cell": {"a": 4.351, "b": 3.996, "c": 11.337, "beta": 89.88}, "sites": [["Sr", "1a", 0, 0, 0], ["Ge", "1a", 0.22, 0, 0.4945], ["Ge", "1b", 0.5485, 0.5, 0.2872], ["Ge", "1b", 0.8113, 0.5, 0.7707], ["Se", "1a", 0.4437, 0, 0.7726], ["Se", "1a", 0.9353, 0, 0.2883], ["Se", "1b", 0.4992, 0.5, 0.07], ["Se", "1b", 0.8715, 0.5, 0.5558]], "relaxed_in": "r²SCAN+rVV10", "starting_structure": "a calculated one from the Open Quantum Materials Database"}, "ground_state": {"method": "r²SCAN+rVV10", "program": "dft", "energy_above_hull_meV_per_atom": 76, "band_gap_eV": 0.67, "magnetic_order": "none"}, "notes_on_the_results": {"notes": ["The gap with spin–orbit coupling is HSE06's, less the 0.03 eV that the coupling takes from the gap in r²SCAN on this structure."], "on_the_method": {"known_error": "In our tests on 27 semiconductors to which it gave under 1 eV, HSE06 missed the measured gap by 0.2 eV on average."}}, "run_times": {"this_property": ["HSE06 single point with band energies (8 atoms, 72 k-points, bands at 4 k-points): 37 s on 16 vCPUs (AMD EPYC).", "r²SCAN single point, 2 runs (8 atoms): 18 s (50 k-points) and 25 s (196 k-points) on 4 vCPUs.", "r²SCAN single point with band energies (8 atoms, 120 k-points, bands at 196 k-points): 18 s on 16 vCPUs (AMD EPYC).", "r²SCAN single point with band energies (8 atoms, 120 k-points, bands at 5 k-points): 18 s on 4 vCPUs (AMD EPYC).", "r²SCAN+SOC single point with band energies (8 atoms, 72 k-points, with a search for the band edges over many further k-points): 55 s on 16 vCPUs (AMD EPYC).", "Together these used 33 vCPU-minutes.", "Of these, the runs added for a study of the band edges with spin–orbit coupling (methods run: r²SCAN, r²SCAN+SOC) used 24 vCPU-minutes.", "A calculation may also rest on runs that weren't added for it."]}}